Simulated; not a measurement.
{"formula": "Cd3SiO5", "space_group": "P4/nmm", "property": "point defect", "of": {"defect": "interstitial O"}, "method": {"name": "DD-RSH-CAM supercell at one k-point, with the atoms held where r²SCAN left them after a search in PBEsol, and corrected for its size", "program": "VASP 6.6.1, with our DFT code for the band gap and the permittivities, and pydefect 0.10.1 for the correction"}, "notes": ["Charges from +2 to −2 were calculated, in a supercell of 72 atoms whose images lie 10.0 Å apart. There, at one mean-value k-point, away from Γ, VASP relaxed 18 defect structures with PBEsol, and then, with r²SCAN, the best at each charge that the defect held. A relaxation stops, often at its first step in the second functional, once it is predicted to gain under 4 meV more in the first or 8 meV in the second, and that gain is counted. One that runs out of steps may have up to 50 meV left. The size correction (after Kumagai and Oba) uses a static permittivity of 9.4 to 19.2 by axis.", "Each charge's spin was chosen at a k-point that splits degenerate levels, and in PBEsol unless another came close there, so a higher one may be the true one. Only its likeliest places were calculated, so a lower one may have been missed. Only the nearest neighbours are listed, so longer bonds may be left out.", "In our tests on nine oxides of Zn, Cd or main-group metals, DD-RSH-CAM's gap was always wider than the measured one, by 0.7 eV on average. So this gap may be too wide, and levels may lie nearer one edge or both than is given.", "The remaining notes are on the crystal's structure and ground state.", "The gap of an oxide of Zn, Cd, In or tetravalent Sn in r²SCAN is often half the real one."], "caution": "Some of these results are doubtful; see the notes after them.", "values": {"host_band_gap_eV": 3.73, "stable_charges": [1, 0, -2], "further_charges_may_be_stable": true, "transition_levels": [{"charges": "+1/0", "above_valence_band_eV": 2.23, "below_conduction_band_eV": 1.5}, {"charges": "0/-2", "above_valence_band_eV": 3.65, "below_conduction_band_eV": 0.08}]}, "structure": {"origin_choice": 2, "cell": {"a": 6.827, "c": 4.997}, "sites": [["Cd", "2c", 0.25, 0.25, 0.4647], ["Cd", "4d", 0, 0, 0], ["Si", "2b", 0.75, 0.25, 0.5], ["O", "2c", 0.25, 0.25, 0.8938], ["O", "8i", 0.25, 0.5607, 0.3008]], "relaxed_in": "r²SCAN", "starting_structure": "a calculated one from the Materials Project"}, "ground_state": {"method": "r²SCAN", "program": "our DFT code", "energy_above_hull_meV_per_atom": 1, "magnetic_order": "none"}, "notes_on_the_results": {"notes": ["VASP then ran DD-RSH-CAM on six of the defect's structures and on the perfect cell, with the atoms held. Those are the states that were stable in r²SCAN or might become so, and the hybrid hasn't tested any other charge. The valence-band top is the perfect cell's highest level, moved by r²SCAN's step from its k-point to the true top, and the gap of 3.7 eV is DD-RSH-CAM's by our DFT code. DD-RSH-CAM's share of exact exchange falls from 100% at short range to 25% at long range, which is the inverse of the crystal's electronic permittivity, and is half way between at 0.3 Å.", "A charge of +2 isn't counted, since its last carriers may belong to the host, and stay near the defect only in so small a cell. But it may be a real state of the defect.", "As the Fermi level rises through the gap, the defect's charge seems to go from +2 to +1, then 0, then −2. (+2/+1) isn't settled, and came out 0.22 eV above the valence-band top and 3.51 eV below the conduction-band bottom. (+1/0) lies 2.23 eV above the valence-band top and 1.50 eV below the conduction-band bottom. (0/−2) lies 3.65 eV above the valence-band top and 0.08 eV below the conduction-band bottom. It takes more than one electron at once (negative U), and there the charge −1 lies 0.91 eV higher.", "Counting from the valence-band top, the study from r²SCAN's energies, in HSE06's gap of 2.5 eV, has (+1/0) at 1.19 eV. That puts (+1/0) 1.32 eV below HSE06's conduction-band bottom.", "At a charge of −2, it has 1 Si at 1.76 Å and 3 Cd at 2.12 to 2.27 Å, and one O atom has moved 0.9 Å away from it. At a charge of 0, it has 1 O at 1.52 Å, and one O atom has moved 0.8 Å away from it. At a charge of +1, with one unpaired electron and 95% of the atoms' spin on two O, it has 1 O at 1.35 Å, and one O atom has moved 0.7 Å away from it. At a charge of +2, with two unpaired electrons and 86% of the atoms' spin on three O, it has 1 O at 1.32 Å, and one O atom has moved 0.8 Å away from it.", "At a charge of +1, DD-RSH-CAM leaves a force of 2.0 eV/Å, net of any in the perfect cell, on an atom, so that state might gain up to some tenths of an eV by relaxing.", "That near the valence-band top, and at so high a charge, (+2/+1) may not lie in the gap at all, given the error of the correction for the cell's size. That near the conduction-band bottom, and at so high a charge, (0/−2) may not lie in the gap at all, given the error of the correction for the cell's size."], "on_the_method": {"known_error": "This sort of defect wasn't checked systematically, but donors' levels deeper than 0.1 eV were 0.4 eV from measured ones on average, and anion vacancies' 0.2 eV."}}, "run_times": {"this_property": ["Our DFT code, r²SCAN DFPT permittivity and Born charges with their ground state (18 atoms, 72 k-points, further k-points of its own for the field's response): 41 s on 16 vCPUs (AMD EPYC).", "Our DFT code, RPA@r²SCAN dielectric matrix at one q-point with its ground state (18 atoms, 2 k-points, 972 empty bands, 150 eV screening cutoff): 26 s on 16 vCPUs (Intel Xeon).", "Our DFT code, DD-RSH-CAM single point (18 atoms, 54 k-points): 29 s on 16 vCPUs (AMD EPYC).", "Our DFT code, DD-RSH-CAM's screened stand-in single point with band energies (18 atoms, 54 k-points, bands at 1 k-point): 41 s on 16 vCPUs (AMD EPYC).", "Our DFT code, r²SCAN single point (18 atoms, 48 k-points): 8 s on 4 vCPUs (Intel Xeon 6975P-C).", "Our DFT code, HSE06 single point with band energies (18 atoms, 54 k-points, bands at 1 k-point): 34 s on 16 vCPUs (AMD EPYC).", "Our DFT code, r²SCAN single point with band energies (18 atoms, 108 k-points, bands at 4 k-points): 18 s on 4 vCPUs (AMD EPYC).", "Our DFT code, r²SCAN DFPT Γ-point phonons, permittivity and Born charges with their ground state (18 atoms, 72 k-points, further k-points of its own for the field's response): 83 s on 16 vCPUs (AMD EPYC).", "pydefect, finite-size charge corrections, 29 runs: 2 to 5 s each on 4 vCPUs, summing to 69 s.", "Its runs, timed or not, include those on the perfect crystal, and the semilocal search for the defect's structures."]}}